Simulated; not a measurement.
{"formula": "SrCa2BiN", "space_group": "P4/mmm", "property": "point defect", "of": {"defect": "O on Bi's site"}, "method": {"name": "r²SCAN+rVV10 supercell at one k-point, searched from several starting structures in PBEsol, relaxed in VASP, given its energies by single points in our DFT code, corrected for its size, and set against HSE06's band edges", "program": "VASP 6.6.1 for the supercells' structures, with our DFT code for their energies, our DFT code for the band edges and the permittivity, and pydefect 0.10.1 for the correction", "known_error": "Twenty donors' levels were 0.15 eV from measured ones on average, but the seven deeper than 0.1 eV were 0.4 off and the worst 1.4; formation energies were 0.5 eV off for Schottky and Frenkel pairs, nearly all in halides, and a like calculation of neutral oxygen vacancies was 0.8 eV off. All those tests but the oxygen vacancies' had VASP's energies for the supercells, and not our DFT code's. The cells weren't relaxed again in our DFT code, which would usually change the energies only slightly. A capture's relaxation and emission peak are more sensitive to that."}, "notes": ["Charges from +1 to −1 were calculated, in a supercell of 50 atoms whose images lie 11.1 Å apart. There, at one mean-value k-point, away from Γ, VASP relaxed eleven defect structures with PBEsol, and then, with r²SCAN+rVV10, the best at each charge that the defect held. A relaxation stops, often at its first step in the second functional, once it is predicted to gain under 4 meV more in the first or 8 meV in the second, and that gain is counted. One that runs out of steps may have up to 50 meV left. The size correction (after Kumagai and Oba) uses a static permittivity of 24 to 31 by axis, from our DFT code's perturbation theory with r²SCAN. That functional gives this crystal a direct gap of only 0.51 eV, so the permittivity is a rough one, from a coarse k-mesh that avoids the points of high symmetry.", "N₂ and O₂ are taken as no richer than at 1000 K and 1 bar, and all else is at 0 K.", "The remaining notes are on the crystal's structure and ground state.", "The ground state's two gaps alone don't show whether spin–orbit coupling has inverted the bands.", "Without spin–orbit coupling, the gap in r²SCAN+rVV10 of a compound of Pb, Bi or Po can be far wider than the real one, as it is in PbTe and Bi₂Te₃.", "With spin–orbit coupling a gap in r²SCAN+rVV10 is usually too narrow, unless the bands are inverted, so it needn't be nearer the real one than the gap without."], "caution": "Some of these results are doubtful; see the notes after them.", "values": {"host_band_gap_eV": 0.83, "stable_charges": [1, 0], "transition_levels": [{"charges": "+1/0", "above_valence_band_eV": 0.35, "below_conduction_band_eV": 0.48}], "formation_energy_with_fermi_level_at_valence_band_top_eV": {"+1": 1.94, "0": 2.29, "-1": 3.25}, "formation_energy_with_fermi_level_in_mid_gap_eV": 2.29, "growth_for_these_energies": {"favours_the_defect": "most", "chemical_potentials_from_elements_at_0_K_eV": {"O": -6.32, "Bi": -3.24}, "in_equilibrium_with": ["the phases into which the crystal would decompose, in its place", "solid Ca₃BiN from the Materials Project", "solid Ca₂N from the Materials Project", "solid CaO from the Materials Project"]}, "unpaired_electrons": {"+1": 0, "0": 1}, "capture_of_a_carrier": {"charge_before": 1, "captures": "electron", "zero_phonon_line_eV": 0.48, "relaxation_energy_eV": 0.39, "mean_phonon_energy_meV": null, "huang_rhys_factor": null, "classical_barrier_to_nonradiative_capture_eV": null, "emission_peak_if_radiative_eV": null, "emission_width_at_300_K_eV": null}}, "structure": {"cell": {"a": 4.905, "c": 5.155}, "sites": [["Sr", "1a", 0, 0, 0], ["Ca", "2e", 0, 0.5, 0.5], ["Bi", "1c", 0.5, 0.5, 0], ["N", "1b", 0, 0, 0.5]], "relaxed_in": "r²SCAN+rVV10", "starting_structure": "a calculated one from the Alexandria database"}, "ground_state": {"method": "r²SCAN+rVV10", "program": "our DFT code", "energy_above_hull_meV_per_atom": 20, "magnetic_order": "none"}, "notes_on_the_results": {"notes": ["Aligned by the mean electrostatic potential, HSE06's valence-band top lies 0.32 eV below r²SCAN+rVV10's, and its conduction-band bottom 0.06 eV above r²SCAN+rVV10's, whose gap is 0.45 eV with the supercell's settings. These values leave out spin–orbit coupling, which narrows the ground state's gap by 0.30 eV. Unless it is said below, a deep level stays put while those edges move, so its depth changes by that edge's shift.", "The formation energies and levels are from single points in our DFT code with r²SCAN+rVV10, at the same k-point, on the structures that VASP relaxed: the perfect cell's and the defect's at charges of +1, 0 and −1. The elements' energies are our DFT code's too, as the chemical potentials are. The structures, the spins, the orbitals that decide which states count and the relaxation that follows a capture are VASP's. So are r²SCAN's own gap and band edges above.", "No negative state was found to be stable in the gap (though the crossing (0/−1) lies only 0.13 eV inside the conduction band).", "At a charge of +1, it has 4 Ca at 2.35 Å, where Bi had 4 Sr at 3.47 Å and 8 Ca at 3.56 Å (of which 4 Sr are now 3.94 Å away and 4 Ca are now 5.18 to 5.23 Å away), and lies 1.8 Å off the site. At a charge of 0, with one unpaired electron and 49% of the atoms' spin on one O and four Ca, it has 4 Ca at 2.32 Å, where Bi had 4 Sr at 3.47 Å and 8 Ca at 3.56 Å (of which 4 Sr are now 3.97 Å away and 4 Ca are now 5.23 to 5.26 Å away), and lies 2.0 Å off the site.", "These energies put the crystal 20 meV per atom above its competing phases of other formulas, which is within the functional's error, so it is taken as level with them, which narrows the chemical potentials' range or fixes them.", "At a charge of +1 the defect can capture an electron from the conduction-band bottom, which frees 0.48 eV. The atoms then move, and give 0.39 eV to phonons, so the emission peaks at 0.08 eV. Of that relaxation, 0.13 eV is the correction for the cell's size, mostly for the ions' polarisation beyond it. The motion and its forces are only those within the cell. By the forces that set off that motion, the phonons' mean energy is 35 meV, and so the Huang–Rhys factor is 11. That makes the band 0.28 eV wide at half its height in the cold, and 0.36 eV at 300 K. The two states' parabolas cross 0.00 eV up, which is the classical barrier to capture without light. Any error in HSE06's gap passes into these energies. The atoms' path between the two charges isn't known, so the phonons' energy, the Huang–Rhys factor and the barrier can't be trusted. By these energies so much of what the capture frees goes to phonons that it would hardly give light, so its peak and width are only for information. In our tests in GaN, this method's emission peaks were 0.15 to 0.9 eV too low.", "At a charge of 0 it has moved so far that it is really an interstitial beside a vacancy. Only the nearest neighbours are listed, so longer bonds may be left out."]}, "run_times": {"this_property": ["Our DFT code, r²SCAN single point, 2 runs (5 atoms): 6 s (5×5×5 k-mesh) and 8 s (320 k-points) on 4 vCPUs (AMD EPYC).", "Our DFT code, r²SCAN single point with band energies, 2 runs (5 atoms, 192 k-points): 6 s (bands at 3 k-points) and 10 s (bands at 113 k-points) on 4 vCPUs (AMD EPYC).", "Our DFT code, HSE06 single point (5 atoms, 128 k-points): 16 s on 16 vCPUs (Intel Xeon).", "Our DFT code, r²SCAN single point with band energies (5 atoms, 216 k-points, bands at 4 k-points): 5 s on 4 vCPUs (Intel Xeon).", "Our DFT code, r²SCAN DFPT permittivity and Born charges with their ground state (5 atoms, 5×5×5 k-mesh): 3.0 min on 4 vCPUs (Intel Xeon).", "Our DFT code, r²SCAN DFPT Γ-point phonons with their ground state (5 atoms, 5×5×5 k-mesh): 9.0 min on 4 vCPUs (Intel Xeon).", "pydefect, finite-size charge corrections, 11 runs: 3 to 4 s each on 4 vCPUs (AMD EPYC), summing to 34 s.", "Our DFT code, r²SCAN+rVV10 single point, 4 runs (50 atoms, 1 k-point): from 8 s to 54 s (spin-polarised) on 4 vCPUs (Intel Xeon), summing to 2.1 min.", "Our DFT code, r²SCAN+rVV10 single point with band energies (5 atoms, 216 k-points, bands at 4 k-points): 5 s on 4 vCPUs (Intel Xeon).", "Its runs, timed or not, include those on the perfect crystal, and any on an element, but not those behind its hull of competing phases."]}}